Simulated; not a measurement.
{"formula": "CrAu5", "space_group": "Cm", "property": "Mössbauer parameters", "of": {"nucleus": "197Au"}, "method": {"name": "r²SCAN", "program": "dft", "known_error": "Those of linear gold(I) were 11 to 38% too small, and those of square-planar gold(III) up to 1.9 mm/s off, most of all where the measured one is near zero. These runs use the DFT code's usual PAW data, as the ground state did."}, "notes": ["The hyperfine field rests on the calculated magnetic order, leaves out its orbital and dipolar parts, which can be as large, and isn't given as a value. It has hardly been tested at this nucleus, and may be several times off.", "Spin–orbit coupling is left out, which can move the gradients at and beside Au. In our tests it moved some heavy elements' by next to nothing, and Bi's in Bi₂Se₃ by over half.", "The gradients are those of the magnetic state, whose order, uneven filling of the orbitals or slight distortion can give a site a gradient or an asymmetry that the structure's symmetry forbids.", "The remaining notes are on the crystal's structure and ground state.", "r²SCAN puts the magnetic metals Cr, Fe and Co too low in energy beside many of their compounds, so one that has been made can seem unstable, most of all where that element is among its competing phases.", "r²SCAN can give a metal moments that are too large, or that the real one lacks, and can choose the wrong order."], "caution": "Some of these results are doubtful; see the notes after them.", "structure": {"cell": {"a": 10.825, "b": 2.909, "c": 6.874, "beta": 106.95}, "sites": [["Cr", "2a", 0, 0, 0], ["Au", "2a", 0.049, 0, 0.605], ["Au", "2a", 0.3361, 0, 0.6766], ["Au", "2a", 0.3867, 0, 0.2612], ["Au", "2a", 0.6634, 0, 0.3279], ["Au", "2a", 0.7133, 0, 0.9374]], "relaxed_in": "r²SCAN", "starting_structure": "a calculated one from the Alexandria database"}, "values": {"sites": {"Au1": {"isomer_shift_mm_per_s": null, "quadrupole_splitting_mm_per_s": 0.3, "Vzz_1e21_V_per_m2": 2.71, "asymmetry": 0.41, "Vzz_axis": "at 88° to its shortest bond (to Au)", "contact_hyperfine_field_T": null}, "Au2": {"isomer_shift_mm_per_s": null, "quadrupole_splitting_mm_per_s": 0.61, "Vzz_1e21_V_per_m2": 5.77, "asymmetry": 0.1, "Vzz_axis": "at 29° to its shortest bond (to Cr)", "contact_hyperfine_field_T": null}, "Au3": {"isomer_shift_mm_per_s": null, "quadrupole_splitting_mm_per_s": 0.62, "Vzz_1e21_V_per_m2": 5.52, "asymmetry": 0.57, "Vzz_axis": "at 30° to its shortest bond (to Cr)", "contact_hyperfine_field_T": null}, "Au4": {"isomer_shift_mm_per_s": null, "quadrupole_splitting_mm_per_s": 0.45, "Vzz_1e21_V_per_m2": 4.01, "asymmetry": 0.65, "Vzz_axis": "at 23° to its shortest bond (to Cr)", "contact_hyperfine_field_T": null}, "Au5": {"isomer_shift_mm_per_s": null, "quadrupole_splitting_mm_per_s": 0.53, "Vzz_1e21_V_per_m2": 4.69, "asymmetry": 0.65, "Vzz_axis": "at 76° to its shortest bond (to Au)", "contact_hyperfine_field_T": null}}}, "ground_state": {"method": "r²SCAN", "program": "dft", "energy_above_hull_meV_per_atom": 42, "magnetic_order": "antiferromagnetic"}, "notes_on_the_results": {"notes": ["The parameters are for atoms at rest. Velocities are for the γ ray of 77.3 keV. The splitting has the sign of eQVzz, for the ground level's tabulated quadrupole moment Q of +547 mb (Stone, IAEA, INDC(NDS)-0833, 2021). A site's number counts its element's sites in the structure's order.", "At Au1 the isomer shift comes out as −0.66 mm/s.", "At Au1, a coarser mesh of k-points changes the quadrupole splitting by 0.01 mm/s.", "At Au1 the calculation gives a contact hyperfine field of size 23.2 T.", "At Au2 the isomer shift comes out as +0.67 mm/s.", "At Au2 the calculation gives a contact hyperfine field of size 5.5 T.", "At Au3 the isomer shift comes out as +0.24 mm/s.", "At Au3 the calculation gives a contact hyperfine field of size 9.8 T.", "At Au4 the isomer shift comes out as +0.58 mm/s.", "At Au4, a coarser mesh of k-points changes the quadrupole splitting by 0.03 mm/s.", "At Au4 the calculation gives a contact hyperfine field of size 4.3 T.", "At Au5 the isomer shift comes out as +0.28 mm/s.", "At Au5 the calculation gives a contact hyperfine field of size 19.3 T.", "By Löwdin's projections in the DFT code, Au2's d orbitals hold 9.76 electrons, and dxy + dx²−y² − (dxz + dyz)/2 − dz² is +0.01, with z along the axis of Vzz; Au3's d orbitals hold 9.76 electrons, and dxy + dx²−y² − (dxz + dyz)/2 − dz² is +0.01, with z along the axis of Vzz; Au5's d orbitals hold 9.75 electrons, and dxy + dx²−y² − (dxz + dyz)/2 − dz² is +0.01, with z along the axis of Vzz. These counts move charge from anions to cations, so they compare only between sites with like neighbours, and to about 0.03 electron. A positive imbalance makes Vzz more positive, but uneven p orbitals, which aren't counted, often outweigh it.", "The isomer shift is against a source in Pt, from the density at the nucleus by a straight line that is fitted to the measured shifts of 12 sites. It misses those by nearly a fifth of their range, so the shift isn't given as a value.", "The remaining notes are on the crystal's structure and ground state.", "Started from a learned potential's guess instead, DFT relaxes the crystal into another form, with space group C2/m and 17.19 Å³ per atom, which is 32 meV per atom lower, and which the energy above the hull doesn't count.", "In its magnetic order, a distortion strains the crystal by up to 0.2% and shifts atoms by up to 0.01 Å, which is averaged out in the structure that is given."]}, "run_times": {"this_property": ["r²SCAN single point with electric field gradients (12 atoms, 1,053 k-points, spin-polarised): 3.3 min on 16 vCPUs (Intel Xeon).", "r²SCAN single point with electric field gradients on a coarser k-mesh as a check (12 atoms, 486 k-points, spin-polarised): 2.9 min on 16 vCPUs (Intel Xeon).", "r²SCAN single point (12 atoms, 486 k-points, spin-polarised): 1.8 min on 16 vCPUs (AMD EPYC).", "Together these used 2.1 vCPU-hours."]}}